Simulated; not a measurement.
{"formula": "Li3Ni(AsO4)(CO3)", "space_group": "P2_1/m", "property": "magnetic ground state among collinear orders", "method": {"name": "r²SCAN+U (U = 2.4 eV on Ni)", "program": "dft", "known_error": "On oxides and halides with a U in our tests, it told rightly whether a magnet has a net moment or is an antiferromagnet in 158 of 184, missed measured ordered moments by 0.3 μB on average, and gave an order to 10 of 11 that really have none. Its competing phases and elements may have used any of our builds. Put on one zero, their energies agreed within 0.13 meV per atom in nine of ten, but about one magnetic run in fifty ended in another state."}, "notes": ["The moments are spins alone, and a site's is that within a sphere whose radius is about 0.4 of its atom's shortest bond.", "A label such as O2 counts that element's sites, in the structure's order.", "In our tests on oxides of divalent Mn or Ni, the gap in r²SCAN with a U was mostly too narrow, by up to 1.8 eV."], "caution": "Some of these results are doubtful; see the notes after them.", "values": {"magnetic_order": "antiferromagnetic", "kind_of_order_is_decided_in_this_method": true, "net_moment_μB_per_formula_unit": 0.0, "site_moments_μB": {"Ni": [1.69, -1.69], "O2": [0.03, -0.03], "O3": [0.04, -0.04], "O5": [0.03, -0.03]}, "list_of_orders": [{"order": "the ground state's order (spins opposed in 1/4 of the Ni–Ni pairs at 4.98 Å, all at 6.47 Å and half at 6.50 Å)", "energy_meV_per_magnetic_atom": -4.2}, {"order": "spins opposed in 3/4 of the Ni–Ni pairs at 4.98 Å, all at 6.47 Å and half at 6.50 Å", "energy_meV_per_magnetic_atom": -3.7}, {"order": "spins opposed in none of the Ni–Ni pairs at 4.98 Å, none at 6.47 Å and all at 6.50 Å", "energy_meV_per_magnetic_atom": 0.0}, {"order": "parallel spins", "energy_meV_per_magnetic_atom": 0}, {"order": "spins opposed in all of the Ni–Ni pairs at 4.98 Å, none at 6.47 Å and all at 6.50 Å", "energy_meV_per_magnetic_atom": 0.6}]}, "structure": {"cell": {"a": 4.981, "b": 6.474, "c": 8.424, "beta": 94.97}, "sites": [["Li", "2e", 0.2136, 0.25, 0.0989], ["Li", "4f", 0.2524, 0.514, 0.7338], ["Ni", "2e", 0.7923, 0.25, 0.6783], ["C", "2e", 0.6833, 0.25, 0.9656], ["As", "2e", 0.278, 0.25, 0.4156], ["O", "2e", 0.166, 0.25, 0.5974], ["O", "2e", 0.4991, 0.25, 0.8479], ["O", "2e", 0.62, 0.25, 0.4429], ["O", "2e", 0.6183, 0.25, 0.1099], ["O", "2e", 0.93, 0.25, 0.9325], ["O", "4f", 0.1656, 0.0543, 0.2943]], "relaxed_in": "r²SCAN+U (U = 2.4 eV on Ni)", "starting_structure": "a calculated one from the Materials Project"}, "ground_state": {"method": "r²SCAN+U", "program": "dft", "energy_above_hull_meV_per_atom": 61}, "notes_on_the_results": {"notes": ["By their coarse meshes of k-points, the list's energies can be several meV off.", "Spins are opposed in 1/4 of the Ni–Ni pairs at 4.98 Å and in half at 5.14 Å.", "This is the lowest state found from 11 collinear starts. The list's distances and energies, per Ni, are from rougher runs with fewer k-points, on the structure relaxed from parallel spins. With the full k-points, and relaxed only where that promised a gain, this state lies 4.2 meV per Ni below parallel spins. Relaxing this order promised next to no gain, so its structure is the one to which the parallel start relaxed. The list leaves out further states, from 0.0 up."]}}